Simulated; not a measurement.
{"formula": "SrPt2Al2", "space_group": "P4/nmm", "property": "orbital make-up of the electronic states", "method": {"name": "r²SCAN, with Löwdin's projections of the states", "program": "our DFT code", "known_error": "In our tests on 61 crystals, our DFT code and VASP agreed within 0.05 eV on a centre and 1 point on a share nine times in ten, but another choice of orbitals often changes a share by 10 to 60% of itself, and typically moves a centre by 0.1 eV, or by 0.3 for an early metal's d and 0.7 for a metal's p."}, "notes": ["Our DFT code projects the states on free atoms' orbitals, made orthogonal by Löwdin's method, and our own script averages over energy, so counts and shares are approximate.", "A shell's centre is the mean energy of the middle 80% of its filled states, over all its element's atoms, and its marks are the means around their 10% and 90% points. Its count includes its share of the bonds, so a formally empty shell has one too.", "Energies are from the Fermi level, and states are counted down to −12 eV, or −17 for Al 3p. A shell may have gaps between its marks, so its centre is a mean and needn't be a level. Weight in a distant band can pull a mark far out, and the centre too.", "Densities of states are of both spins, and are converged to about 5%, except beside narrow peaks and in dips. Those at the Fermi level are averaged over about 0.1 eV, so beside a steep edge they take in its tail.", "The rest of the states lies in shells that aren't named, such as most elements' outer s, or in no orbital, as between the atoms. Most metals' empty p shells aren't projected on, so their neighbours' counts and shares take in part of that weight.", "The empty d shell of Sr is projected on for the shares, and not for the counts.", "The d shell of Sr is wide enough to take in part of the neighbours' states, so its weight at the Fermi level can be too high.", "These states are calculated without spin–orbit coupling, which would split Pt 5d."], "caution": "The crystal's structure or ground state is in some doubt; see the notes after the results.", "structure": {"origin_choice": 2, "cell": {"a": 4.419, "c": 10.112}, "sites": [["Sr", "2c", 0.25, 0.25, 0.2439], ["Pt", "2a", 0.75, 0.25, 0], ["Pt", "2c", 0.25, 0.25, 0.6286], ["Al", "2b", 0.75, 0.25, 0.5], ["Al", "2c", 0.25, 0.25, 0.8805]], "relaxed_in": "r²SCAN", "starting_structure": "a calculated one from the Alexandria database"}, "values": {"filled_shells": {"Pt 5d": {"electrons_per_atom": 9.2, "centre_eV": -3.77, "lower_mark_eV": -5.2, "upper_mark_eV": -2.5}, "Al 3p": {"electrons_per_atom": 2.2, "centre_eV": -3.39, "lower_mark_eV": -6.5, "upper_mark_eV": -0.4}}, "states_at_the_fermi_level_per_eV_per_atom": 0.47, "mean_states_per_eV_per_atom_in_ranges_from_the_fermi_level": {"−1.5 to 0 eV": 0.35, "−0.3 to 0 eV": 0.47, "0 to 0.3 eV": 0.52, "0 to 1.5 eV": 0.45}, "shares_at_the_fermi_level_percent": {"Al 3p": 41, "Pt 5d": 24, "Sr 4d": 18, "the rest": 18}, "states_at_the_fermi_level_per_eV_per_atom_of_its_element": {"Sr 4d": 0.42, "Pt 5d": 0.28, "Al 3p": 0.48}}, "ground_state": {"method": "r²SCAN", "program": "our DFT code", "energy_above_hull_meV_per_atom": 11, "magnetic_order": "none"}, "notes_on_the_results": {"notes": ["Within 1.5 eV of the Fermi level the density of states, per eV and atom and averaged over about 0.1 eV, is highest (0.54) at +0.25 eV. Within 1.5 eV of the Fermi level it is lowest (0.23) at the lower end of that range.", "The remaining notes are on the crystal's structure and ground state.", "The crystal lies 11 meV per atom above another structure of this formula, one from OQMD in space group I4/mmm."]}, "run_times": {"this_property": ["Our DFT code, r²SCAN single point with density of states, 2 runs (10 atoms, 256 k-points, 1,575-point k-mesh for the density of states): 19 s each on 16 vCPUs (AMD EPYC).", "Of these, the runs added for the analysis of the shells (methods run: r²SCAN) used 5.1 vCPU-minutes.", "Of these, the runs added for the analysis of the Fermi level (methods run: r²SCAN) used 5.1 vCPU-minutes.", "A calculation may also rest on runs that weren't added for it."]}}